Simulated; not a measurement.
{"formula": "Ba2Mg2GeSi", "space_group": "P-6m2", "property": "spin–orbit splittings at the band edges", "method": {"name": "r²SCAN with spin–orbit coupling", "program": "dft", "known_error": "In our tests on 11 semiconductors with no atom heavier than tellurium, r²SCAN's split-off energies were typically 5% under the measured ones (in Carrier and Wei, arXiv:cond-mat/0403409), while its gaps are usually too narrow, and its spin splittings have had only one test against measurement (Sakano et al., arXiv:1205.3005)."}, "notes": ["The bands, and so the gap, were made self-consistent with spin–orbit coupling, with no atom moved."], "caution": "Some of these results are doubtful; see the notes after them.", "structure": {"cell": {"a": 4.712, "c": 9.593}, "sites": [["Ba", "2g", 0, 0, 0.2493], ["Mg", "1c", "1/3", "2/3", 0], ["Mg", "1f", "2/3", "1/3", 0.5], ["Ge", "1d", "1/3", "2/3", 0.5], ["Si", "1e", "2/3", "1/3", 0]], "relaxed_in": "r²SCAN", "starting_structure": "a calculated one from the Open Quantum Materials Database"}, "values": {"r²SCAN_gap_without_the_coupling_eV": 0.15, "r²SCAN_gap_with_the_coupling_eV": 0.11, "valence_top_at": "Γ", "conduction_bottom_at": "M", "valence_split_off_energy_eV": 0.13, "valence_spin_splitting_meV": 0, "valence_spin_splitting_coefficient_α_eV_Å": "under 0.05", "conduction_spin_splitting_meV": 0, "conduction_spin_splitting_coefficient_α_eV_Å": 0.08}, "ground_state": {"method": "r²SCAN", "program": "dft", "energy_above_hull_meV_per_atom": 91, "magnetic_order": "none"}, "notes_on_the_results": {"notes": ["r²SCAN's gap with the coupling, 0.11 eV, is well under HSE06's with spin–orbit coupling, 0.22, which can make the spin splittings many times too large.", "Without the coupling, the valence edge at Γ has three levels within 128 meV. With it, the second pair of levels there lies 49 meV lower than the first, and the third 200 meV lower. That fits one threefold level which the crystal field has split, with a split-off energy of 127 meV, though the levels' orbitals weren't examined.", "Without the coupling, the conduction edge isn't a threefold level that lies clear of the other bands, so it gets no split-off energy.", "Spins at the valence edge: the band's two branches lie within 1 meV of each other. Near Γ they have no splitting that is linear in k, or one with a coefficient under 0.05 eV Å.", "Spins at the conduction edge: the band's two branches lie within 1 meV of each other. Near M they part by 2αk, with a linear coefficient α of 0.08 eV Å along [0 1 0] and next to nothing across it. The spins keep mostly to one axis, along [0 0 1]. Their component along it makes up 99% of their squared length, with each direction of k weighted by its splitting squared. Rashba's pattern makes up 40% of the spins' squared length, with the same weights.", "The remaining notes are on the crystal's structure and ground state.", "Another structure of this formula, one from OQMD in space group P4mm, lies 91 meV per atom below the crystal.", "In r²SCAN, a gap as narrow as this crystal's is often half the real one, or less."]}, "run_times": {"this_property": ["r²SCAN+SOC single point with band energies (6 atoms, 108 k-points, with a search for the band edges over many further k-points): 13 s on 16 vCPUs (AMD EPYC)."]}}